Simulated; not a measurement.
{"formula": "Sr2WO5", "space_group": "Pnma", "property": "orbital make-up of the electronic states", "method": {"name": "r²SCAN, with Löwdin's projections of the states", "program": "our DFT code", "known_error": "In our tests on 61 crystals, our DFT code and VASP agreed within 0.05 eV on a centre and 1 point on a share nine times in ten, but another choice of orbitals often changes a share by 10 to 60% of itself, and typically moves a centre by 0.1 eV, or by 0.3 for an early metal's d and 0.7 for a metal's p."}, "notes": ["Our DFT code projects the states on free atoms' orbitals, made orthogonal by Löwdin's method, and our own script averages over energy, so counts and shares are approximate.", "A shell's centre is the mean energy of the middle 80% of its filled states, over all its element's atoms, and its marks are the means around their 10% and 90% points. Its count includes its share of the bonds, so a formally empty shell has one too.", "What a shell has below the lowest energy that is counted, as in the 2s bands of N, O and F, is left out, so its count can be short.", "Energies are from the valence-band top, and states are counted down to −12 eV. A shell may have gaps between its marks, so its centre is a mean and needn't be a level. Weight in a distant band can pull a mark far out, and the centre too.", "The shares of the highest filled and the lowest empty state are means over any states that are degenerate with them. Those within 0.3 eV can differ, since a flatter band nearby can outweigh that state.", "The rest of the states lies in shells that aren't named, such as most elements' outer s, or in no orbital, as between the atoms. Most metals' empty p shells aren't projected on, so their neighbours' counts and shares take in part of that weight.", "The empty d shell of Sr is projected on for the shares, and not for the counts.", "The d shell of Sr is wide enough to take in part of the neighbours' states, so its weight in the filled states can be too high.", "These states are calculated without spin–orbit coupling, which would split W 5d.", "The remaining notes are on the crystal's structure and ground state.", "A real form can lie above another if it is made at high pressure or temperature. DFT can also misrank two forms, as r²SCAN puts rutile above anatase, and hcp Co above bcc.", "In a wide-gap oxide of Ti, V, Nb, Ta, Mo or W, the gap in r²SCAN is typically 0 to 15% below the measured edge of absorption, by our tests."], "structure": {"cell": {"a": 7.209, "b": 5.548, "c": 10.945}, "sites": [["Sr", "4c", 0.0211, 0.25, 0.2166], ["Sr", "4c", 0.3172, 0.25, 0.9149], ["W", "4c", 0.3124, 0.25, 0.5644], ["O", "4a", 0, 0, 0], ["O", "4c", 0.2271, 0.25, 0.3955], ["O", "4c", 0.4594, 0.25, 0.7042], ["O", "8d", 0.1604, 0.0021, 0.61]], "relaxed_in": "r²SCAN", "starting_structure": "a calculated one from the Materials Project"}, "values": {"filled_shells": {"W 5d": {"electrons_per_atom": 3.1, "centre_eV": -4.13, "lower_mark_eV": -5.1, "upper_mark_eV": -3.1}, "O 2p": {"electrons_per_atom": 5.0, "centre_eV": -2.09, "lower_mark_eV": -4.5, "upper_mark_eV": -0.4}}, "shares_within_0.3_eV_of_the_valence_band_top_percent": {"O 2p": 95, "Sr 4d": 3, "the rest": 1}, "shares_within_0.3_eV_of_the_conduction_band_bottom_percent": {"W 5d": 65, "O 2p": 27, "Sr 4d": 4, "the rest": 4}, "shares_of_the_highest_filled_state_percent": {"O 2p": 99, "Sr 4d": 1, "the rest": 1}, "shares_of_the_lowest_empty_state_percent": {"W 5d": 64, "O 2p": 25, "Sr 4d": 8, "the rest": 3}}, "ground_state": {"method": "r²SCAN", "program": "our DFT code", "energy_above_hull_meV_per_atom": 13, "magnetic_order": "none"}, "notes_on_the_results": {"notes": ["The remaining notes are on the crystal's structure and ground state.", "The crystal lies 13 meV per atom above another structure of this formula, one from our own calculations in space group C2/m."]}, "run_times": {"this_property": ["Our DFT code, r²SCAN single point with density of states, 2 runs (32 atoms, 60 k-points, 400-point k-mesh for the density of states): 70 to 76 s each on 16 vCPUs.", "Of these, the runs added for the analysis of the shells used 19 vCPU-minutes.", "Of these, the runs added for the analysis of the band edges used 20 vCPU-minutes."]}}